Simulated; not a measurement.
{"subject": "Segregation of W in place of Si to the coincidence interface of C54 TiSi2(001) with Si-terminated 3C-SiC(111)", "series": ["Guests in place of Si at the coincidence interface of C54 TiSi2(001) with Si-terminated 3C-SiC(111), in which the guest changes", "W in place of Si at the interfaces of TiSi2 (C54), in which the other material or the faces that meet changes"], "method": "Plane-wave PAW r²SCAN, at a cutoff of 390 eV, with no spin–orbit coupling, zero-point energy or entropy. The periodic cell has 119 sites and one guest for every 0.59 nm² of the interface, 8.2 Å from its images. Its size is fixed, and its second interface, whose atoms are held, is 14.9 Å away across the TiSi2. The learned potential PET-MAD proposed forms at the interface from 62 starts. r²SCAN relaxed 6 of those forms, mostly the likeliest to be lowest. The perfect crystal, in a cell of 96 sites, was searched likewise. Throughout, the perfect crystal included, the guest replaces one Si atom. It may prefer another sort of site, which isn't compared here. A guest beside a vacancy wasn't tried, and a large one may lie lower there. Nor was it tried on the sites of the SiC or inside that, where it may lie lower. Relaxations ran to 0.015 eV/Å, looser than the program's default, on 6 k-points with a Gaussian smearing of 0.25 eV. Each energy is a single point on 39 k-points, at a smearing of 0.15 eV, with a search for lower electronic states, extrapolated to no smearing. In those the program solves a few k-points and interpolates to the rest, which isn't its default, and the search's trials take a coarser mesh. The other cells' meshes are about as dense. The other methods are such single points on r²SCAN's lowest structures, scaled to their own volume of TiSi2: PBEsol (390 eV, lengths × 0.996) and RPBE (390 eV, lengths × 1.0114). Neighbours are an element's atoms up to 1.25 times as far as its nearest. A segregation energy is a form's energy less that of the guest's lowest form in the perfect crystal, so a negative one means that the interface binds it. Whether the guest would dissolve or precipitate isn't tested.", "known_errors": "In our tests on 6 cases at interfaces, twice the area moved the lowest segregation energy by 0.04 eV on average (8% of the mean size, and at most 0.11 eV), and the change in the work of separation by 0.07 eV on average (8% of the mean size, and at most 0.18 eV). Harder searches on other potentials found a form over 0.05 eV lower, in the bulk or at the interface, in none of 20 random cases, and on the faces in 4 of 20. None of those tests had a compound wire or SiO2. ", "lab_check": "Too few measurements could be compared to pass or fail our segregation energies at interfaces. Against the only one, a loosely measured enthalpy at Al's interface with Al₂O₃, r²SCAN bound the guest too weakly, by 57% of the measured size.", "clean_interface": {"method": "r²SCAN", "surface_cells_of_wire_and_partner": [3, 7], "angle_between_their_shortest_lattice_vectors_deg": 10.7, "wire_strain_percent": 0, "partner_principal_strains_percent": [1.6, 1.0], "wire_thickness_A": 14.9, "partner_thickness_A": 10.3, "wire_atoms_in_a_full_layer": 9, "wire_atoms_added_at_the_interface": 0, "wires_outer_layers": [{"atoms": 9, "spacing_from_the_partners_first_layer_A": 2.26}], "pairs_across_the_interface": {"Si-C": {"shortest_A": 3.11}, "Si-Si": {"shortest_A": 2.36, "within_2.66_A": {"pairs_per_nm2": 10.2, "mean_A": 2.51}}, "Ti-C": {"shortest_A": 2.49, "within_2.83_A": {"pairs_per_nm2": 3.4, "mean_A": 2.57}}, "Ti-Si": {"shortest_A": 2.61, "within_3.25_A": {"pairs_per_nm2": 15.3, "mean_A": 2.81}}}, "work_of_separation_J_m2": 2.83, "parted_face": "The faces keep the interface's own arrangement or number of atoms, so they aren't both perfect.", "work_of_adhesion_against_a_perfect_face_J_m2": 2.8, "work_of_parting_one_layer_within_the_wire_J_m2": 2.85, "found_by": "learned potentials' searches over translations and the number of the wire's formula units, with the lowest forms relaxed in r²SCAN. The orientation and termination were chosen, and the interface was kept sharp.", "antisites": "The clean interface already has Ti on a site of the crystal's Si (0.8 Å from the plane) and Si on a site of the crystal's Ti (1.4 Å from the plane). Sites here are named by their atoms in the clean cell. So a guest or vacancy in such an atom's place is really on the other sublattice, and its binding includes that antisite's removal, while the other element in its place restores the crystal's order."}, "in_the_perfect_crystal": [{"form": "in place of Si", "r²SCAN": {"site_without_the_guest": {"neighbours": "5 Si at a mean 2.66 Å and 5 Ti at a mean 2.67 Å", "Voronoi_volume_A3": 13.9}, "guest_to_neighbours_A": {"Ti": [2.58, 2.58, 2.64, 2.84, 2.85], "Si": [2.6, 2.61, 2.67, 2.67, 2.77, 2.99, 3.0]}, "guest_Voronoi_volume_A3": 14.1, "largest_move_of_the_host_A": 0.13, "guest_Bader_charge_e": -0.29, "guest_Hirshfeld_moment_muB": 0.0}, "PBEsol": {"guest_Hirshfeld_moment_muB": 0.0}, "RPBE": {"guest_Hirshfeld_moment_muB": 0.0}}], "at_the_interface": [{"form": "in place of Si, 1.4 Å from the plane (the roomiest site)", "such_places_per_nm2": 1.7, "r²SCAN": {"site_without_the_guest": {"neighbours": "6 Si at a mean 2.65 Å, 2 Ti at a mean 2.67 Å and 3 C at a mean 3.68 Å", "Voronoi_volume_A3": 15.4}, "guest_off_that_site_A": 0.32, "guest_to_neighbours_A": {"Si": [2.43, 2.47, 2.54, 2.65, 2.68, 2.68, 2.72, 2.81], "Ti": [2.65, 2.97, 3.12]}, "guest_Voronoi_volume_A3": 14.1, "largest_move_of_the_host_A": 0.61, "guest_Bader_charge_e": -0.11, "guest_Hirshfeld_moment_muB": 0.0, "segregation_energy_eV": -2.73}, "PBEsol": {"guest_Hirshfeld_moment_muB": 0.0}, "RPBE": {"guest_Hirshfeld_moment_muB": 0.0}}, {"form": "in place of Si, 1.3 Å from the plane", "such_places_per_nm2": 1.7, "r²SCAN": {"site_without_the_guest": {"neighbours": "3 Ti at a mean 2.61 Å, 7 Si at a mean 2.77 Å and 3 C at a mean 3.50 Å", "Voronoi_volume_A3": 14.8}, "guest_off_that_site_A": 0.78, "guest_to_neighbours_A": {"Si": [2.47, 2.55, 2.59, 2.63, 2.7, 2.71, 2.73, 2.95], "Ti": [2.85, 2.87, 3.21, 3.39], "C": [3.33, 3.72, 3.93]}, "guest_Voronoi_volume_A3": 14.9, "largest_move_of_the_host_A": 0.72, "guest_Bader_charge_e": -0.04, "guest_Hirshfeld_moment_muB": 0.0, "segregation_energy_eV": -1.87}}, {"form": "in place of Si, 2.8 Å from the plane (the tightest site)", "such_places_per_nm2": 1.7, "r²SCAN": {"site_without_the_guest": {"neighbours": "7 Si at a mean 2.67 Å and 4 Ti at a mean 2.69 Å", "Voronoi_volume_A3": 13.6}, "guest_off_that_site_A": 0.87, "guest_to_neighbours_A": {"Si": [2.44, 2.49, 2.56, 2.58, 2.6, 2.72, 2.81], "Ti": [2.72, 2.93, 3.02, 3.09, 3.33]}, "guest_Voronoi_volume_A3": 14.3, "largest_move_of_the_host_A": 0.6, "guest_Bader_charge_e": -0.06, "guest_Hirshfeld_moment_muB": 0.0, "segregation_energy_eV": -1.77}}, {"form": "in place of Si, 2.9 Å from the plane", "such_places_per_nm2": 1.7, "r²SCAN": {"site_without_the_guest": {"neighbours": "6 Si at a mean 2.68 Å and 5 Ti at a mean 2.76 Å", "Voronoi_volume_A3": 14.2}, "guest_off_that_site_A": 0.67, "guest_to_neighbours_A": {"Si": [2.45, 2.47, 2.62, 2.67, 2.73, 2.75, 2.87], "Ti": [2.68, 2.87, 2.95, 3.03, 3.22]}, "guest_Voronoi_volume_A3": 14.5, "largest_move_of_the_host_A": 0.49, "guest_Bader_charge_e": -0.13, "guest_Hirshfeld_moment_muB": 0.0, "segregation_energy_eV": -1.36}}, {"form": "in place of Si, 0.7 Å from the plane", "such_places_per_nm2": 1.7, "r²SCAN": {"site_without_the_guest": {"neighbours": "4 Si at a mean 2.54 Å, 3 Ti at a mean 2.62 Å and 3 C at a mean 3.47 Å", "Voronoi_volume_A3": 14.8}, "guest_off_that_site_A": 1.17, "guest_to_neighbours_A": {"Si": [2.47, 2.5, 2.5, 2.55, 2.76, 2.81, 2.88, 2.92, 3.05], "C": [2.47], "Ti": [2.84, 3.25, 3.4, 3.51]}, "guest_Voronoi_volume_A3": 14.5, "largest_move_of_the_host_A": 0.78, "guest_Bader_charge_e": 0.07, "guest_Hirshfeld_moment_muB": 0.0, "segregation_energy_eV": -1.15}}, {"form": "in place of Si, 3.3 Å from the plane", "such_places_per_nm2": 1.7, "r²SCAN": {"site_without_the_guest": {"neighbours": "6 Si at a mean 2.73 Å and 5 Ti at a mean 2.70 Å", "Voronoi_volume_A3": 14.2}, "guest_off_that_site_A": 0.42, "guest_to_neighbours_A": {"Si": [2.58, 2.61, 2.67, 2.7, 2.75, 2.78, 2.91, 3.1], "Ti": [2.65, 2.72, 2.73, 2.91, 2.97]}, "guest_Voronoi_volume_A3": 14.4, "largest_move_of_the_host_A": 0.29, "guest_Bader_charge_e": -0.18, "guest_Hirshfeld_moment_muB": 0.0, "segregation_energy_eV": -1.04}}], "lowest_form": {"segregation_energy_eV": {"r²SCAN": -2.73, "PBEsol": -2.56, "RPBE": -2.55}, "agreement": "The methods agree on the sign. In r²SCAN, PBEsol and RPBE the interface binds the guest. They span 0.18 eV, or 7% of the largest."}, "cohesion": {"method": "The cell is parted between its two materials by 13 Å of vacuum, with a dipole correction, and relaxed. The change in the work of separation is the guest's energy on the faces less that in its lowest form at the interface (Rice and Wang's measure), so a positive one strengthens it and a negative one embrittles it. This is ideal brittle parting, with no plasticity, and it matters only as far as the guest gathers there. r²SCAN relaxed 4 of the potential's forms on the faces. The two materials stay joined at the cell's second interface.", "lab_check": "This sort missed its lab check, of the sign of a guest's effect on adhesion. With the guest in the lowest form that counted on either face, r²SCAN (in some cases r²SCAN+rVV10) had the right sign in 12 of 13 cases where it lowers a measured adhesion, and in 6 of 11 where it raises one (3 of 11 before we found values on oxides' faces unsound, and stopped counting them). With the guest kept on the wire's face those were 9 of 13 and 9 of 11. Most of the measurements are loose, and a bare face can be far more reactive than a real one.", "doubts": ["Some of these results are doubtful; see the notes after them."], "with_the_guest_on_the_face_of_the_wire": {"form": "in place of Si, 0.6 Å beneath the outermost plane of the face of TiSi2, though open to the vacuum", "r²SCAN": {"site_without_the_guest": {"neighbours": "4 Si at a mean 2.60 Å and 3 Ti at a mean 2.66 Å"}, "guest_off_that_site_A": 0.85, "guest_to_neighbours_A": {"Si": [2.46, 2.52, 2.53, 2.54, 2.56, 2.62], "Ti": [2.74, 2.81, 3.23, 3.32]}, "largest_move_of_the_host_A": 0.68, "guest_Bader_charge_e": -0.08, "guest_Hirshfeld_moment_muB": 0.0, "change_in_work_function_eV": 0.13, "segregation_energy_eV": -1.94}, "PBEsol": {"guest_Hirshfeld_moment_muB": 0.0}, "RPBE": {"guest_Hirshfeld_moment_muB": 0.0}, "change_in_work_of_separation_eV_per_guest": {"r²SCAN": 0.79, "PBEsol": 0.72, "RPBE": 0.75}}, "with_the_guest_on_the_face_of_the_other_material": {"form": "1.8 Å beyond the outermost plane of the face of SiC, with one Si site left empty on the other face", "r²SCAN": {"site_without_the_guest": {"neighbours": "5 Si at a mean 2.66 Å and 2 Ti at a mean 2.60 Å"}, "guest_to_neighbours_A": {"Si": [2.48, 2.49, 2.49], "C": [2.5]}, "largest_move_of_the_host_A": 0.29, "guest_Bader_charge_e": 0.16, "guest_Hirshfeld_moment_muB": 2.67, "change_in_work_function_eV": -0.56}, "PBEsol": {"guest_Hirshfeld_moment_muB": 2.34}, "RPBE": {"guest_Hirshfeld_moment_muB": 2.61}}, "notes_on_the_results": {"doubts": ["In r²SCAN, PBEsol and RPBE, on the faces, the cell without the guest is magnetic, and the guest can change its moments."]}}, "structure": {"about": "The lowest form at the interface, relaxed in r²SCAN, in Å, from the guest outwards. The interface is normal to z.", "cell": [[7.115, 4.132, 0.0], [-7.158, 4.132, 0.0], [-0.29, -1.287, 25.18]], "atoms": "W 0.00 0.00 0.00; Si -0.14 -1.45 -1.94; Si -0.05 1.47 -1.98; Si -0.20 -0.34 2.51; Ti -2.22 -1.26 0.68; Si -0.14 2.64 0.25; Si 0.01 -2.66 0.30; Si 2.30 -1.35 0.31; Si 2.28 1.45 0.29; Si -2.47 1.31 0.17; Ti 2.31 0.01 -1.87; Ti -2.45 -0.01 -1.93; C 0.09 1.42 3.23; Si 1.80 1.95 2.60; C 1.10 -1.54 3.27; C -1.96 -1.00 3.12; Si -1.24 2.63 2.58; Si 2.79 -0.98 2.63; Si 2.30 2.78 -1.79; Si -2.50 2.71 -1.91; Si -3.30 0.27 2.60; Si 1.09 0.66 -4.02; Si 0.72 -3.26 2.62; Si -1.24 -0.68 -4.04; Ti -0.10 4.13 -1.84; Si -2.32 -2.87 2.64; C 3.11 0.78 3.31; Ti 1.14 -2.08 -4.01; Ti 4.71 -0.07 0.25; Ti -1.29 2.07 -4.05; C -2.95 2.01 3.22; Ti -4.93 0.00 0.42; Si 4.69 1.47 -1.77; Si -4.76 1.39 -1.84; Si 0.08 1.40 5.11; Si 3.52 -0.66 -4.01; Si 1.12 3.47 -3.99; Si 1.10 -1.55 5.13; Si -3.69 0.67 -4.02; Si -1.96 -0.98 5.06; Ti 3.47 2.06 -3.98; C -5.02 -0.35 3.14; C 1.43 0.21 5.76; C -1.62 0.79 5.70; Si 3.12 0.79 5.15; C -0.60 -2.14 5.73; Si -2.97 1.99 5.11; Si 1.11 -0.67 -6.13; Si -1.32 0.67 -6.14; C 0.41 3.17 5.73; Ti 1.07 2.08 -6.14; Ti -1.27 -2.07 -6.14; C 2.48 -2.74 5.72; C -3.65 -1.55 5.70; C 6.21 0.21 3.31; Si 3.45 0.68 -6.12; Si 5.81 0.68 -3.98; Si -5.02 -0.36 5.08; Si -3.65 -0.68 -6.12; Si -1.27 3.49 -6.13; C 4.50 -0.38 5.76; Ti -3.68 2.07 -6.13; Si 1.44 0.21 7.64; Si -1.62 0.79 7.60; Si -0.60 -2.14 7.61; Si 6.20 0.21 5.16; Ti -0.10 0.01 -8.25; C -0.26 -0.37 8.24; Si 0.41 3.16 7.61; Si 2.49 -2.75 7.61; Si -3.64 -1.55 7.61; C 1.77 2.00 8.23; Si 2.23 -1.37 -8.24; Si -6.09 0.66 -6.12; Si 2.29 1.37 -8.24; C -1.30 2.56 8.21; Si -2.50 -1.35 -8.23; Si -2.43 1.39 -8.25; Si -0.05 -2.75 -8.29; Si -0.16 2.76 -8.30; C 2.80 -0.99 8.25; Si 4.49 -0.38 7.63; C -3.31 0.20 8.25; C 0.78 -3.33 8.22; C -2.28 -2.73 8.23; Ti 4.66 -0.03 -8.25; Ti -4.87 0.04 -8.24; Si -0.24 -0.38 10.11; Si -0.16 -1.38 -10.35; Si 1.80 1.97 10.12; Si -0.09 1.41 -10.38; Si -1.28 2.57 10.09; Si 2.81 -0.96 10.15; Si 0.78 -3.33 10.08; Ti 2.34 -0.01 -10.41; Si -3.31 0.19 10.16; Ti -2.58 0.03 -10.42; Si -2.29 -2.75 10.12; C 0.06 1.43 10.72; Si 2.18 2.72 -10.26; C 1.09 -1.55 10.79; C -1.91 -0.98 10.78; Si -2.53 2.65 -10.41; C 3.14 0.80 10.65; Ti -0.15 4.15 -10.53; Si 4.67 1.44 -10.26; C -0.91 -3.96 10.71; Si -4.85 1.49 -10.40; C 4.18 -2.19 10.79; C -5.00 -0.35 10.79; Si 1.12 0.54 -12.50; Si -1.33 -0.50 -12.49; Ti -1.56 0.72 12.52; Ti 1.02 -1.98 -12.56; Si 1.01 2.97 -12.57; Ti 3.43 2.08 -12.35; Si 4.06 -0.38 -12.48; Si -4.27 0.43 -12.49; Si 5.56 -0.06 12.58"}, "run_times": ["relaxations with the learned potential PET-MAD, which propose the guest's sites, 3 runs (96 to 119 atoms): 234 to 360 s each on 16 vCPUs (AMD EPYC).", "r²SCAN relaxation, 25 runs (96 to 119 atoms): 55 to 1,530 s each on 8 vCPUs (AMD EPYC, AMD EPYC 9755, Intel Xeon).", "r²SCAN single point, with a search for lower electronic states, in the DFT code, 9 runs (96 to 119 atoms): 322 to 1,145 s each on 8 vCPUs (AMD EPYC, Intel Xeon).", "PBEsol stresses of the perfect crystal, for its lattice, in the DFT code (6 atoms): 76 s on 16 vCPUs (AMD EPYC).", "PBEsol single point, with a search for lower electronic states, in the DFT code, 4 runs (96 to 119 atoms): 195 to 331 s each on 8 vCPUs (AMD EPYC, AMD EPYC 9755, Intel Xeon).", "RPBE stresses of the perfect crystal, for its lattice, in the DFT code (6 atoms): 59 s on 16 vCPUs (AMD EPYC).", "RPBE single point, with a search for lower electronic states, in the DFT code, 4 runs (96 to 119 atoms): 189 to 268 s each on 8 vCPUs (AMD EPYC, AMD EPYC 9755).", "r²SCAN single point, with a search for lower electronic states, in the DFT code, 2 runs (119 atoms): 45 to 60 s each on one H200.", "r²SCAN single point, with a search for lower electronic states, in the DFT code, 5 runs (119 atoms): 572 to 1,671 s each on 16 vCPUs (AMD EPYC, Intel Xeon).", "PBEsol single point, with a search for lower electronic states, in the DFT code, 2 runs (119 atoms): 425 to 534 s each on 16 vCPUs (AMD EPYC).", "PBEsol single point, with a search for lower electronic states, in the DFT code (119 atoms): 30 s on one H200.", "RPBE single point, with a search for lower electronic states, in the DFT code, 3 runs (119 atoms): 306 to 1,817 s each on 16 vCPUs (AMD EPYC, Intel Xeon).", "RPBE single point, with a search for lower electronic states, in the DFT code (119 atoms): 33 s on one H200.", "PBEsol single point, with a search for lower electronic states, in the DFT code (119 atoms): 27 s on one H100."]}